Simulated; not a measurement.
{"formula": "BiSb7Te12", "space_group": "C2/m", "property": "point defect", "of": {"defect": "interstitial Te"}, "method": {"name": "r²SCAN+rVV10 supercell at one k-point, searched from several starting structures in PBEsol, corrected for its size, and set against HSE06's band edges", "program": "VASP 6.6.1, with our DFT code for the band edges and the permittivity, and pydefect 0.10.1 for the correction", "known_error": "This sort of defect wasn't checked systematically, but donors' levels deeper than 0.1 eV were 0.4 eV from measured ones on average, and anion vacancies' 0.6 eV; formation energies were 0.5 eV off for Schottky and Frenkel pairs, nearly all in halides, and a like calculation of neutral oxygen vacancies was 0.8 eV off."}, "notes": ["The remaining notes are on the crystal's structure and ground state.", "The ground state's band edges weren't searched for again with spin–orbit coupling, so its gap with that may be too wide. The ground state's two gaps alone don't show whether spin–orbit coupling has inverted the bands.", "Without spin–orbit coupling, the gap in r²SCAN+rVV10 of a compound of Pb, Bi or Po can be far wider than the real one, as it is in PbTe and Bi₂Te₃.", "With spin–orbit coupling a gap in r²SCAN+rVV10 is usually too narrow, unless the bands are inverted, so it needn't be nearer the real one than the gap without."], "caution": "Some of these results are doubtful; see the notes after them.", "structure": {"cell": {"a": 14.898, "b": 17.192, "c": 11.474, "beta": 115.62}, "sites": [["Bi", "4i", 0.1035, 0, 0.8066], ["Sb", "4i", 0.3949, 0, 0.1879], ["Sb", "8j", 0.1004, 0.2498, 0.8055], ["Sb", "8j", 0.146, 0.375, 0.1919], ["Sb", "8j", 0.1477, 0.1257, 0.1908], ["Te", "2a", 0, 0, 0], ["Te", "2b", 0, 0.5, 0], ["Te", "4g", 0, 0.2499, 0], ["Te", "4i", 0.2198, 0, 0.6411], ["Te", "4i", 0.2852, 0, 0.3531], ["Te", "8j", 0.0341, 0.3754, 0.3547], ["Te", "8j", 0.0393, 0.1284, 0.3591], ["Te", "8j", 0.215, 0.2503, 0.6455], ["Te", "8j", 0.2491, 0.3741, -0.0004]], "relaxed_in": "r²SCAN+rVV10", "starting_structure": "an ordered model of a disordered alloy, made by putting other elements into a structure from the Materials Project or the Crystallography Open Database and relaxing it with the learned potential PET-OMat"}, "values": {"host_band_gap_eV": 0.48, "stable_charges": [0], "further_charges_may_be_stable": true, "transition_levels": [], "formation_energy_with_fermi_level_at_valence_band_top_eV": {"0": 1.9, "-1": 2.81, "-2": 3.05}, "formation_energy_with_fermi_level_in_mid_gap_eV": 1.9, "growth_for_these_energies": {"favours_the_defect": "most", "chemical_potentials_from_elements_at_0_K_eV": {"Te": 0.0}, "in_equilibrium_with": ["elemental Te"]}, "opposite_growth": {"chemical_potentials_from_elements_at_0_K_eV": {"Te": -0.22}, "in_equilibrium_with": ["elemental Sb", "solid BiSb₃Te₆ from the Materials Project"], "adds_to_formation_energy_eV": 0.23}}, "ground_state": {"method": "r²SCAN+rVV10", "program": "our DFT code", "energy_above_hull_meV_per_atom": 0, "magnetic_order": "none"}, "notes_on_the_results": {"notes": ["Charges from 0 to −2 were calculated, in a supercell of 80 atoms whose images lie 13.7 Å apart. There, at one mean-value k-point, away from Γ, VASP relaxed nine defect structures with PBEsol, and then, with r²SCAN+rVV10, the best at each charge that the defect held. A relaxation stops, often at its first step in the second functional, once it is predicted to gain under 4 meV more in the first or 8 meV in the second, and that gain is counted. One that runs out of steps may have up to 50 meV left. The size correction (after Kumagai and Oba) uses a static permittivity of 24 to over 200 by axis, from our DFT code's perturbation theory with r²SCAN. That functional gives this crystal a direct gap of only 0.34 eV, so the permittivity is a rough one, from a coarse k-mesh that avoids the points of high symmetry.", "Aligned by the mean electrostatic potential, HSE06's valence-band top lies 0.12 eV below r²SCAN+rVV10's, and its conduction-band bottom 0.05 eV above r²SCAN+rVV10's, whose gap is 0.31 eV with the supercell's settings. These values leave out spin–orbit coupling, which narrows the ground state's gap by 0.14 eV. Unless it is said below, a deep level stays put while those edges move, so its depth changes by that edge's shift.", "The defect is neutral at every Fermi level, with no level in the gap. No negative state was found to be stable in the gap (though the crossing (0/−2) lies only 0.09 eV inside the conduction band).", "At a charge of 0, it has 3 Te at 2.76 to 3.24 Å, 1 Sb at 2.84 Å and 1 Bi at 3.30 Å, and one Te atom has moved 1.4 Å away from it.", "At a charge of −2 it or the atoms near it can rearrange, but the best such structure that was found misses being stable by 0.18 eV where it comes nearest: it has 1 Bi at 2.85 Å, 2 Sb at 3.08 to 3.22 Å and 2 Te at 3.16 to 3.20 Å, and one Bi atom has moved 2.5 Å away from it.", "No run was made at a positive charge, since the search stops where PBEsol shows no level of the defect's own for more holes, so such a state isn't ruled out. Not every starting structure settled in the search for a distortion that traps a hole at a charge of −2, so a lower state at a charge of −1 may have been missed.", "At a charge of −1, where it isn't stable, the last carriers may be the band's own, which only so small a cell holds near the defect. Only its likeliest places were calculated, so a lower one may have been missed. Only the nearest neighbours are listed, so longer bonds may be left out."]}, "run_times": {"this_property": ["Our DFT code, r²SCAN single point (40 atoms, 8 k-points): 31 s on 4 vCPUs (Intel Xeon).", "Our DFT code, r²SCAN single point (40 atoms, 36 k-points): 30 s on 16 vCPUs (AMD EPYC).", "Our DFT code, r²SCAN single point with band energies, 4 runs (40 atoms, 3×3×3 k-mesh): from 37 s (bands at 30 k-points) to 77 s (bands at 59 k-points) on 16 vCPUs (AMD EPYC), summing to 3.2 min.", "Our DFT code, r²SCAN single point with band energies (40 atoms, 18 k-points, bands at 4 k-points): 75 s on 4 vCPUs (Intel Xeon 6975P-C).", "Our DFT code, HSE06 single point with band energies (40 atoms, 4 k-points, bands at 5 k-points): 10 min on 32 vCPUs (AMD EPYC).", "Our DFT code, r²SCAN DFPT permittivity and Born charges with their ground state (40 atoms, 9 k-points): 3.4 min on one H100 GPU.", "Our DFT code, r²SCAN DFPT Γ-point phonons with their ground state (40 atoms, 9 k-points): 11 s on one H100 GPU.", "pydefect, finite-size charge corrections, 10 runs: 3 to 6 s each on 4 vCPUs, summing to 37 s.", "Its runs, timed or not, include those on the perfect crystal, and any on an element, but not those behind its hull of competing phases."]}}